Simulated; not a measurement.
{"formula": "CuAmF6", "space_group": "Fm-3m", "property": "refractive index and optical absorption", "method": {"name": "r²SCAN by independent particles, moved to HSE06's gap, without excitons, local fields, phonons or spin–orbit coupling", "program": "dft", "known_error": "We have no test on magnets, and in our tests on 54 other crystals with direct gaps over 1.2 eV, it missed the refractive index measured below the gap by 3% on average."}, "notes": ["Spin–orbit coupling, which is left out, splits a partly filled f shell, and may change the gap and this spectrum markedly.", "HSE06 can hold up moments and open a false gap in a compound of more than divalent copper that is really a metal.", "The onsets share the error of HSE06's gap. We have no test on such magnets, and in our tests on four magnetic dioxides of actinides HSE06 missed the measured gap by 0.3 eV on average.", "Coordinates of k are in the reciprocal axes of the conventional cell.", "The remaining notes are on the crystal's structure and ground state.", "Nearly all the compounds of Am from which the hull is built are copies of like elements' compounds, so a missing competing phase is likelier than usual.", "A partly filled 5f shell has several states in r²SCAN, and a calculation can end in one that is up to 0.1 eV per atom above the lowest, with another gap and another ranking of the magnetic orders. In our tests against measurement, r²SCAN bound trivalent americium too weakly, by about 0.8 eV for each Am atom, and tetravalent by 0.4. So it can make americium divalent where it really isn't.", "The ground state's moments on americium are the spins alone, without the orbital moments that spin–orbit coupling brings. In trivalent americium, the usual kind, the orbital moment cancels the spin, so americium may really have no moment.", "r²SCAN puts the filled 5f levels of americium too high and the empty ones too low, so the real gap may be much wider than r²SCAN's, as it was by 1.5 to 2 eV in our tests of three dioxides.", "r²SCAN can choose the wrong magnetic order, or give one to a crystal that really has none."], "caution": "Some of these results are doubtful; see the notes after them.", "structure": {"cell": {"a": 8.276}, "sites": [["Cu", "4a", 0, 0, 0], ["Am", "4b", 0.5, 0.5, 0.5], ["F", "24e", 0.2385, 0, 0]], "relaxed_in": "r²SCAN", "starting_structure": "a guess, made by putting other elements into another crystal's structure, with its cell estimated from like compounds, by learned potentials and a fit to DFT's volumes"}, "values": {"refractive_index_at_long_wavelengths": 1.92, "electronic_permittivity": 3.68, "refractive_index_at_589_nm": 2.43, "abbe_number": null, "onset_of_direct_absorption_at_1_per_μm_eV": 2.43, "onset_above_band_gap_eV": 0.01, "onset_of_direct_absorption_at_10_per_μm_eV": 2.47, "direct_absorption_at_589_nm_per_μm": 0, "efficiency_of_an_ideal_solar_cell_0.5_μm_thick_by_direct_absorption_percent": 13.8}, "ground_state": {"method": "r²SCAN", "program": "dft", "energy_above_hull_meV_per_atom": 17, "magnetic_order": "ferrimagnetic"}, "notes_on_the_results": {"notes": ["Every transition is moved up by 1.78 eV, which makes the least direct gap 2.43 eV, as in HSE06. That is also its band gap, to within 0.02 eV.", "The transition across r²SCAN's least direct gap, at a point near k = (0.51, 0.51, 0), is forbidden or nearly so: its Kane energy 2|p|²/m is under 0.01 eV. No transition at that point up to 3.0 eV higher has a mean Kane energy of 1 eV. But absorption is strong just above that gap, so the transition across the least direct gap doesn't describe the edge.", "Some polarisation reaches 1 per μm at 2.43 eV, and at 2.76 eV all of them do, a spread of 0.33 eV.", "Up to 9 eV, the mean ε₂, smoothed by 0.1 eV, has peaks of 12 at 2.6 eV, 1.8 at 3.8 eV, 0.99 at 6.1 eV and 1.4 at 7.8 eV.", "The mean index rises by 1.7831 from 656 to 486 nm, for an Abbe number of 0.8, which doesn't count, since the crystal absorbs at or near those wavelengths.", "Sunlight (AM1.5G) offers 7.2 mA/cm² above the band gap of 2.42 eV, of which a film 500 nm thick on a mirror, with no reflection at its front, absorbs 7.1. With only the radiative loss of a perfect absorber with that gap, a film's efficiency would be 13.8%. That is as uncertain as the absorption near the edge.", "The shift exceeds the gap that it corrects, so the strength of the absorption near the edge is uncertain. Where that absorption is strong, the index is uncertain too, even at long wavelengths. In a magnet one shift for all transitions is crude, and those within an ion's own shell, which colour many such crystals, are missing. Its magnetic order, with its orbitals, has less symmetry than the given structure, and so adds to any difference between polarisations. Domains, or warmth, would average that part out. With Am, spin–orbit coupling could lower the edge by anything from almost nothing to about 1.2 eV, and no value from this spectrum is corrected for that. If p, d or f levels of Am form a band edge, spin–orbit coupling mixes them, which can brighten a weak or forbidden transition, though not one that parity forbids, and can shrink the spread between polarisations. r²SCAN misplaces the f levels of Am, so the transitions from or to them are unreliable.", "The order of its spins splits polarisations that the given structure makes alike, so the spread of the onsets is unsure, and the birefringence may owe something to that order.", "The remaining notes are on the crystal's structure and ground state.", "Another structure of this formula, one built by analogy with a form of CuPuF₆, in space group R-3, lies 6 meV per atom below the crystal.", "A distortion to a lower symmetry strains the crystal by up to 0.9% and shifts atoms by up to 0.08 Å, which is averaged out in the structure that is given."]}, "run_times": {"this_property": ["HSE06 single point with band energies, 2 runs (8 atoms, 75 k-points, bands at 6 k-points, spin-polarised): 2.2 to 2.8 min each on 16 vCPUs (Intel Xeon).", "PBEsol+U single point, 2 runs (8 atoms, 16 k-points, spin-polarised): 7 to 9 s each on 4 vCPUs (Intel Xeon).", "PBEsol+U search for the lowest filling of the orbitals (8 atoms, 16 k-points, spin-polarised, light settings): 27 s on 4 vCPUs (Intel Xeon).", "r²SCAN single point with independent-particle optics, 2 runs (8 atoms, 7×7×7 k-mesh, spin-polarised): 89 s (1 k-point for the optics, 24 empty bands) and 6.5 min (41 empty bands, k·p interpolation between the k-points) on 4 vCPUs (Intel Xeon).", "Together these used 1.9 vCPU-hours."]}}